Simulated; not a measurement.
{"title": "In(CH₃)₃(g) + NH₂* → NH(In(CH₃)₂)* + CH₄(g), at a surface Ga atom on otherwise H-covered GaN(0001)", "sort": "exchange with a surface group", "process": "epitaxy on GaN from the vapour, or its doping, pretreatment or contamination", "equation": "In(CH₃)₃(g) + NH₂* → NH(In(CH₃)₂)* + CH₄(g)", "surface": "H-covered GaN(0001): the face that ends in Ga. Three top atoms in four bear H, except at the reacting site. The site is two neighbouring top atoms (Ga and Ga), of which the first bears NH₂ and the second H. The step takes place at the first of those two atoms. In the equation, * marks a group on the surface.", "molecules": ["trimethylindium"], "series": [{"series": "exchange with a surface group, as the reaction changes (crystal: GaN; face: (0001); cover of the other sites: H; other atom's group: H; at a surface Ga atom, with one top atom in four uncovered)", "what_changes": "the reaction", "here": "In(CH₃)₃(g) + NH₂* → NH(In(CH₃)₂)* + CH₄(g)"}, {"series": "exchange with a surface group, as the crystal changes (reaction: In(CH₃)₃(g) + NH₂* → NH(In(CH₃)₂)* + CH₄(g); face: (0001); cover of the other sites: H; other atom's group: H)", "what_changes": "the crystal", "here": "GaN, at a surface Ga atom, with one top atom in four uncovered"}], "method": {"slab": "The slab has 8 atomic layers, and was built at the bulk's r²SCAN+rVV10 lattice constants. Its lowest two layers are held, as is the underside's ending of H on three dangling bonds in four and BF₃ on the fourth. The top's reconstruction and cover were chosen, and weren't tested against others. For this record DFT relaxed all but the 45 held atoms of the slab's 128 (Ga₄₈B₃N₄₉H₁₉F₉), in a periodic cell of 11.01 by 11.01 Å at 120° (1.05 nm²) that is 30 Å high.", "dft": "Plane-wave PAW DFT in our DFT code, with a cutoff of 570 eV (around which the plane waves fade out), a 2×2 mesh of k-points shifted from Γ by 0.5 and 0.5 of a step, Gaussian smearing of 0.02 eV and a dipole correction. Each gas is one molecule in a box, at the same cutoff. Structures were converged on r²SCAN+rVV10's own forces, to 0.03 eV/Å unless a doubt says otherwise, by our optimiser, in which a learned potential only chooses the next point. Each energy is then a single point with a search for lower electronic states, magnetic ones included. The values in HSE06-D3(BJ), rev-vdW-DF2, RPBE and ωB97M-V are such single points on r²SCAN+rVV10's structures, and not those methods' own minima or saddles. RPBE has no dispersion term, so can put a state that dispersion binds, as it does a large adsorbed molecule, far too high.", "search": "Paths were searched with the potential PET-MAD (PET-MAD-S 1.6, learned from r²SCAN without spin), with D3(BJ) added. From 2 choices of reacting atoms it relaxed 336 poses with the bonds half made, tried to climb from 48 of them to saddles, and drove the bonds from 30 other starts, and found 45 paths, repeats included. 3 of the lowest paths were then tried in DFT. The record gives one that runs downhill from the gas if there is one, and otherwise the lowest, preferring those without side reactions. Each saddle has a negative curvature in DFT, and was followed down on both sides. A lower path, or another reaction altogether, may exist. Any barrier between the gas and the path's start wasn't searched for in DFT.", "zero_point_terms": "They are harmonic, from the vibrations of 17 atoms at and around the reacting bonds, with all the others held. Each is for r²SCAN+rVV10's own states, and needn't suit a method whose value is between others.", "warnings": "The optimiser's points go through the program's interface for dynamics, which can warn of a trajectory's energy whenever the search jumps to an unrelated structure. A real change of electronic state at a given structure shows against its single point, and is then listed as a doubt."}, "known_errors": ["This sort of step hasn't been checked against measurements. Where 17 of our saddles' energies from the gas were set against experiments, mostly for small molecules on silicon and metals, r²SCAN+rVV10 was off by 0.38 eV on average (70% of their mean size), and too low in 16. On the same structures the error was 0.30 eV (55%) in rev-vdW-DF2, 0.28 eV (51%) in RPBE.", "In 94 random steps of this kind, a second search with two to four times the tries found a path more than 0.1 eV lower, or one with no barrier, in 6, where barriers averaged 1.0 eV. Six slower ones hadn't ended, and neither search can find a mechanism that wasn't among its routes.", "On our structures, mostly of non-metals, VASP's single points repeated 133 of r²SCAN+rVV10's barriers to 0.008 eV on average (1% of their mean size), and 159 reaction energies to 0.012 eV (1%). A finer k-mesh moved such values by under 0.01 eV on average (under 1%), and by 0.17 eV at most.", "Energies are electronic ones, extrapolated to no smearing, with no zero-point, thermal or entropy terms and no spin–orbit coupling. They hold for this slab and coverage, and the slab's size wasn't varied for this case."], "doubts": ["Some of these results are doubtful; see the notes after them."], "reacting_bonds": {"site_and_mechanism": "the two bonds swap partners", "bonds_to_form": ["In129–N126", "C130–H128"], "bonds_to_break": ["In129–C130", "N126–H128"]}, "outcome": "Two saddles were found on the path. The path's largest rise is from intermediate 2 to the products apart.", "values": [{"quantity": "barrier, for a later part of the step", "definition": "The energy of saddle 2 less that of intermediate 2. It's the path's largest rise from a minimum to a later saddle.", "eV": {"r²SCAN+rVV10": 1.79, "HSE06-D3(BJ)": 1.87, "rev-vdW-DF2": 1.74, "RPBE": 1.78, "ωB97M-V": 2.0}, "agreement": "The slab's 4 methods with dispersion span 0.26 eV, or 15% of r²SCAN+rVV10's value.", "zero_point_term_to_add_eV": {"r²SCAN+rVV10": -0.18}}, {"quantity": "saddle's energy from the gas, for a later part of the step", "definition": "The energy of saddle 2 less that of the reactants apart. It's negative where the saddle lies below the gas's level.", "eV": {"r²SCAN+rVV10": -1.04, "HSE06-D3(BJ)": -1.08, "rev-vdW-DF2": -0.67, "RPBE": 0.66, "ωB97M-V": -0.86}, "agreement": "The slab's 4 methods with dispersion agree on the sign, and span 0.41 eV, or 39% of r²SCAN+rVV10's value. RPBE, without dispersion, has the opposite sign to r²SCAN+rVV10.", "zero_point_term_to_add_eV": {"r²SCAN+rVV10": -0.09}}, {"quantity": "reverse barrier, for a part of the step, out of an earlier well", "definition": "The energy of saddle 1 less that of intermediate 2. It's the largest such rise on the way back from the path's end. Intermediate 2 comes before the step's own change is complete, and from the path's end back to it the largest rise is only 0.21 eV in r²SCAN+rVV10.", "eV": {"r²SCAN+rVV10": 0.76, "HSE06-D3(BJ)": 0.8, "rev-vdW-DF2": 0.65, "RPBE": 0.34, "ωB97M-V": 0.77}, "agreement": "The slab's 4 methods with dispersion span 0.15 eV, or 20% of r²SCAN+rVV10's value.", "zero_point_term_to_add_eV": {"r²SCAN+rVV10": -0.01}}, {"quantity": "largest rise", "definition": "Each method's own largest rise from one state to a later one, between the reactants and the products, among the states that it calculated. In r²SCAN+rVV10 it's from intermediate 2 to the products apart.", "eV": {"r²SCAN+rVV10": 1.89, "HSE06-D3(BJ)": 1.98, "rev-vdW-DF2": 1.74, "RPBE": 1.78, "ωB97M-V": 2.0}, "agreement": "The slab's 4 methods with dispersion span 0.26 eV, or 14% of r²SCAN+rVV10's value.", "zero_point_term_to_add_eV": {"r²SCAN+rVV10": -0.14}}, {"quantity": "reaction energy", "definition": "The energy of the products apart less that of the reactants apart. It's negative where the step releases energy. The surface after was relaxed from this path's end, and may not be in its lowest form.", "eV": {"r²SCAN+rVV10": -0.94, "HSE06-D3(BJ)": -0.98, "rev-vdW-DF2": -0.7, "RPBE": -0.02, "ωB97M-V": -0.86}, "agreement": "The slab's 4 methods with dispersion agree on the sign, and span 0.28 eV, or 30% of r²SCAN+rVV10's value.", "zero_point_term_to_add_eV": {"r²SCAN+rVV10": -0.05}}, {"quantity": "reaction energy to the lowest product found", "definition": "The same equation's energy, to the lowest product of a separate search over sites and conformers, which a learned potential proposed and DFT relaxed. No path to that product was calculated. This case's series take this value. In it N126 is bonded to H127, Ga6, Ga1 and In129; In129 is bonded to H125, C138, C134 and N126.", "eV": {"r²SCAN+rVV10": -1.17, "HSE06-D3(BJ)": -1.24, "rev-vdW-DF2": -1.05, "RPBE": -0.59, "ωB97M-V": -1.09}, "agreement": "The slab's 4 methods with dispersion agree on the sign, and span 0.19 eV, or 16% of r²SCAN+rVV10's value. RPBE, without dispersion, has the same sign as r²SCAN+rVV10."}, {"quantity": "reaction energy before anything leaves", "definition": "The energy of the path's end less that of the reactants apart.", "eV": {"r²SCAN+rVV10": -1.25, "HSE06-D3(BJ)": -1.31, "rev-vdW-DF2": -0.88, "RPBE": 0.34, "ωB97M-V": -1.21}, "agreement": "The slab's 4 methods with dispersion agree on the sign, and span 0.43 eV, or 34% of r²SCAN+rVV10's value. RPBE, without dispersion, has the opposite sign to r²SCAN+rVV10.", "zero_point_term_to_add_eV": {"r²SCAN+rVV10": -0.01}}, {"quantity": "desorption energy of what leaves", "definition": "The energy of the products apart less that of the path's end. It includes the surface's relaxation afterwards, and no barrier to it was searched for.", "eV": {"r²SCAN+rVV10": 0.3, "HSE06-D3(BJ)": 0.34, "rev-vdW-DF2": 0.18, "RPBE": -0.36, "ωB97M-V": 0.35}, "agreement": "The slab's 4 methods with dispersion agree on the sign, and span 0.17 eV, or 57% of r²SCAN+rVV10's value. RPBE, without dispersion, has the opposite sign to r²SCAN+rVV10.", "zero_point_term_to_add_eV": {"r²SCAN+rVV10": -0.04}}], "rate_constants": {"about": "log₁₀ of rates in s⁻¹ over one saddle at one site, by harmonic transition-state theory. Each takes its method's energies, and r²SCAN+rVV10's quantum vibrations of the atoms that the zero-point terms cover, with those under 50 cm⁻¹ raised to that. The spread is that of the methods with dispersion. It isn't the whole error, since tunnelling, other paths, anharmonic motion and the other atoms' entropy are left out. None is given where a barrier is too low for the theory, or from a molecule that the method binds by under 3kT. They haven't been checked against measurements, and aren't rates of growth or etching.", "tables": [{"of": "From the gas over saddle 2. It's for a free site and an ideal gas at 1 Torr, and holds while adsorbed molecules mostly desorb again. None is given where they would mostly fill the site. That saddle is only a later part's, and an earlier one may lie higher.", "rates": [{"celsius": 700, "log10_per_second": {"r²SCAN+rVV10": null, "HSE06-D3(BJ)": null, "rev-vdW-DF2": 3.1, "RPBE": -3.8, "ωB97M-V": null}}, {"celsius": 900, "log10_per_second": {"r²SCAN+rVV10": 4.2, "HSE06-D3(BJ)": 4.4, "rev-vdW-DF2": 2.6, "RPBE": -3.1, "ωB97M-V": 3.4}, "spread_in_decades": 1.8}, {"celsius": 1100, "log10_per_second": {"r²SCAN+rVV10": 3.6, "HSE06-D3(BJ)": 3.8, "rev-vdW-DF2": 2.2, "RPBE": -2.6, "ωB97M-V": 2.9}, "spread_in_decades": 1.6}]}, {"of": "From intermediate 2 over saddle 2. That saddle is only a later part's, and an earlier one may lie higher.", "rates": [{"celsius": 700, "log10_per_second": {"r²SCAN+rVV10": 4.6, "HSE06-D3(BJ)": 4.2, "rev-vdW-DF2": 4.8, "RPBE": 4.6, "ωB97M-V": 3.5}, "spread_in_decades": 1.3}, {"celsius": 900, "log10_per_second": {"r²SCAN+rVV10": 6.0, "HSE06-D3(BJ)": 5.7, "rev-vdW-DF2": 6.3, "RPBE": 6.1, "ωB97M-V": 5.2}, "spread_in_decades": 1.1}, {"celsius": 1100, "log10_per_second": {"r²SCAN+rVV10": 7.1, "HSE06-D3(BJ)": 6.8, "rev-vdW-DF2": 7.3, "RPBE": 7.2, "ωB97M-V": 6.3}, "spread_in_decades": 1.0}]}, {"of": "Backwards from intermediate 2 over saddle 1. That saddle is only a later part's, and an earlier one may lie higher.", "rates": [{"celsius": 700, "log10_per_second": {"r²SCAN+rVV10": 8.7, "HSE06-D3(BJ)": 8.4, "rev-vdW-DF2": 9.2, "RPBE": 10.8, "ωB97M-V": 8.6}, "spread_in_decades": 0.8}, {"celsius": 900, "log10_per_second": {"r²SCAN+rVV10": 9.3, "HSE06-D3(BJ)": 9.1, "rev-vdW-DF2": 9.8, "RPBE": 11.1, "ωB97M-V": 9.3}, "spread_in_decades": 0.7}, {"celsius": 1100, "log10_per_second": {"r²SCAN+rVV10": 9.8, "HSE06-D3(BJ)": 9.6, "rev-vdW-DF2": 10.2, "RPBE": 11.3, "ωB97M-V": 9.8}, "spread_in_decades": 0.6}]}]}, "notes": ["Where two minima follow each other on the path, the saddle between them wasn't located. They can differ in conformation or in bonding."], "states": {"about": "All of these are r²SCAN+rVV10's, unless a key names another method. An atom's number is its place in the cell, and a bonded neighbour is any atom within about 1.3 times the sum of the covalent radii, which at a saddle can be a mere contact. Energies count from the surface before the step, with any arriving gas far away. An imaginary wavenumber is from DFT's curvature along a direction that the optimiser's model gave, so its size is a lower limit. Stiff vibrations are the harmonic ones above 1300 cm⁻¹, of the atoms around the reacting bonds alone. A slab's gap and edges are those of the whole thin slab at its k-points, surface states and underside included, so they aren't the material's own. Those points omit Γ, so they can overstate even the slab's gap, and serve only to compare states. Where a molecule has no bound empty level, its LUMO is a state of its box. The dipole is the whole cell's, and is positive where its positive end is on top.", "in_order": [{"state": "the surface before the step", "is": "a minimum", "lengths_Å": {"N126–H128": 1.02}, "stiff_vibrations_per_cm": [1541, 3432, 3525], "bonded_neighbours_Å": {"N126": "H128 1.02, H127 1.02, Ga6 2.08, Ga1 2.09", "H128": "N126 1.02"}, "bader_charges_e": {"N126": -1.3, "H128": 0.4}, "gap_eV": {"r²SCAN+rVV10": 3.23, "HSE06-D3(BJ)": 4.12}, "band_edges_from_the_vacuum_eV": {"r²SCAN+rVV10": {"highest_filled": -6.6, "lowest_empty": -3.37}, "HSE06-D3(BJ)": {"highest_filled": -7.12, "lowest_empty": -3.0}}, "dipole_e_Å": 0.96}, {"state": "the arriving gas", "is": "a molecule of InC₃H₉", "lengths_Å": {"In129–C130": 2.17}, "bonded_neighbours_Å": {"In129": "C130 2.17, C134 2.17, C138 2.17", "C130": "H132 1.09, H133 1.09, H131 1.09, In129 2.17"}, "bader_charges_e": {"In129": 1.23, "C130": -0.38}, "homo_lumo_gap_eV": {"r²SCAN+rVV10": 4.76, "HSE06-D3(BJ)": 5.4}}, {"state": "the path's start", "is": "a minimum", "energy_eV": -2.24, "lengths_Å": {"In129–N126": 2.24, "C130–H128": 4.1, "In129–C130": 2.73, "N126–H128": 1.02}, "bonded_neighbours_Å": {"N126": "H128 1.02, H127 1.02, Ga6 1.99, In129 2.24", "H128": "N126 1.02", "In129": "C134 2.14, C138 2.15, C130 2.73, N126 2.24", "C130": "H131 1.09, H133 1.10, H132 1.10, Ga10 1.99, In129 2.73"}, "bader_charges_e": {"N126": -1.3, "H128": 0.38, "In129": 1.34, "C130": -0.46, "sum over the atoms from the gas": 0.21}, "gap_eV": {"r²SCAN+rVV10": 3.27, "HSE06-D3(BJ)": 4.17}, "dipole_e_Å": 1.41, "other_bonds_since_the_reactants": "Ga10–C130 formed, and Ga1–N126 parted"}, {"state": "saddle 1", "is": "a saddle", "energy_eV": -2.07, "lengths_Å": {"In129–N126": 2.24, "C130–H128": 3.51, "In129–C130": 3.09, "N126–H128": 1.02}, "angles_deg": {"C130–In129–N126": 79, "H128–N126–In129": 105, "In129–C130–H128": 48, "N126–H128–C130": 78}, "imaginary_wavenumber_per_cm": 32, "bonded_neighbours_Å": {"N126": "H127 1.02, H128 1.02, Ga6 1.99, In129 2.24", "H128": "N126 1.02", "In129": "C138 2.15, C134 2.16, N126 2.24", "C130": "H133 1.09, H131 1.09, H132 1.10, Ga10 1.98"}, "bader_charges_e": {"N126": -1.27, "H128": 0.39, "In129": 1.35, "C130": -0.42}, "gap_eV": {"r²SCAN+rVV10": 3.25, "HSE06-D3(BJ)": 4.15}, "dipole_e_Å": 1.36, "other_bonds_since_the_reactants": "Ga10–C130 formed, and Ga1–N126 parted"}, {"state": "intermediate 1", "is": "a minimum", "energy_eV": -2.25, "lengths_Å": {"In129–N126": 2.29, "C130–H128": 3.04, "In129–C130": 3.59, "N126–H128": 1.02}, "other_bonds_since_the_reactants": "Ga10–C130 and H120–In129 formed, and Ga1–N126 parted"}, {"state": "intermediate 2", "is": "a minimum", "energy_eV": -2.83, "lengths_Å": {"In129–N126": 2.23, "C130–H128": 2.36, "In129–C130": 5.03, "N126–H128": 1.02}, "bonded_neighbours_Å": {"N126": "H128 1.02, H127 1.02, Ga6 1.96, In129 2.23", "H128": "N126 1.02", "In129": "H125 1.98, C134 2.14, C138 2.16, N126 2.23", "C130": "H131 1.09, H133 1.09, H132 1.09, Ga10 1.98"}, "bader_charges_e": {"N126": -1.31, "H128": 0.4, "In129": 1.33, "C130": -0.43}, "gap_eV": {"r²SCAN+rVV10": 3.32, "HSE06-D3(BJ)": 4.21}, "dipole_e_Å": 1.35, "other_bonds_since_the_reactants": "Ga10–C130 and H125–In129 formed, and Ga1–N126 parted"}, {"state": "saddle 2", "is": "a saddle", "energy_eV": -1.04, "lengths_Å": {"In129–N126": 2.14, "C130–H128": 1.25, "In129–C130": 4.44, "N126–H128": 1.58}, "angles_deg": {"C130–In129–N126": 29, "H128–N126–In129": 133, "In129–C130–H128": 30, "N126–H128–C130": 159}, "imaginary_wavenumber_per_cm": 818, "bonded_neighbours_Å": {"N126": "H127 1.02, Ga6 1.88, In129 2.14", "H128": "C130 1.25", "In129": "H125 2.08, N126 2.14, C134 2.15, C138 2.20", "C130": "H133 1.09, H132 1.09, H131 1.10, H128 1.25, Ga10 2.25"}, "bader_charges_e": {"N126": -1.4, "H128": 0.32, "In129": 1.35, "C130": -0.44}, "gap_eV": {"r²SCAN+rVV10": 2.9, "HSE06-D3(BJ)": 3.77}, "dipole_e_Å": 1.21, "other_bonds_since_the_reactants": "Ga10–C130 and H125–In129 formed, and Ga1–N126 parted"}, {"state": "the path's end", "is": "a minimum", "energy_eV": -1.25, "lengths_Å": {"In129–N126": 2.1, "C130–H128": 1.1, "In129–C130": 4.81, "N126–H128": 2.21}, "bonded_neighbours_Å": {"N126": "H127 1.02, Ga6 1.85, In129 2.10", "H128": "C130 1.10", "In129": "N126 2.10, H125 2.11, C134 2.15, C138 2.21", "C130": "H133 1.09, H132 1.09, H131 1.09, H128 1.10"}, "bader_charges_e": {"N126": -1.43, "H128": 0.05, "In129": 1.36, "C130": -0.11}, "gap_eV": {"r²SCAN+rVV10": 2.29, "HSE06-D3(BJ)": 3.22}, "dipole_e_Å": 1.13, "other_bonds_since_the_reactants": "Ga1–C138 and H125–In129 formed, and Ga1–N126 parted"}, {"state": "the surface after the step", "is": "a minimum", "lengths_Å": {"In129–N126": 2.09}, "bonded_neighbours_Å": {"N126": "H127 1.02, Ga6 1.85, In129 2.09", "In129": "N126 2.09, H125 2.14, C134 2.14, C138 2.23"}, "bader_charges_e": {"N126": -1.44, "In129": 1.37}, "gap_eV": {"r²SCAN+rVV10": 2.31, "HSE06-D3(BJ)": 3.21}, "band_edges_from_the_vacuum_eV": {"r²SCAN+rVV10": {"highest_filled": -5.53, "lowest_empty": -3.22}, "HSE06-D3(BJ)": {"highest_filled": -6.09, "lowest_empty": -2.88}}, "dipole_e_Å": 1.03, "other_bonds_since_the_reactants": "Ga1–C138 and H125–In129 formed, and Ga1–N126 parted"}, {"state": "the leaving gas", "is": "a molecule of CH₄", "lengths_Å": {"C130–H128": 1.09}, "bonded_neighbours_Å": {"H128": "C130 1.09", "C130": "H133 1.09, H128 1.09, H132 1.09, H131 1.09"}, "bader_charges_e": {"H128": 0.0, "C130": 0.02}, "homo_lumo_gap_eV": {"r²SCAN+rVV10": 9.74, "HSE06-D3(BJ)": 10.18}}]}, "structures": {"about": "Positions in Å of the reacting groups and the atoms that hold them, with the vacuum along +z. The slab is periodic in its plane, so two bonded atoms may be printed a cell apart. The minima and saddles are r²SCAN+rVV10's.", "the path's start": "Ga1 3.67 -0.01 16.01; Ga6 3.66 3.20 16.40; Ga10 3.66 6.38 16.47; H125 0.94 1.59 18.05; N126 3.64 2.90 18.36; H127 2.82 2.30 18.50; H128 4.45 2.30 18.52; In129 3.59 4.21 20.18; C130 3.66 6.32 18.46; H131 3.65 7.30 18.94; H132 2.73 5.81 18.71; H133 4.59 5.80 18.73; C134 5.58 4.24 20.97; H135 5.84 5.25 21.29; H136 5.66 3.58 21.83; H137 6.28 3.92 20.20; C138 1.56 4.23 20.88; H139 1.52 4.03 21.95; H140 1.11 5.20 20.68; H141 0.99 3.47 20.35", "saddle 1": "Ga1 3.67 -0.02 16.00; Ga6 3.64 3.20 16.39; Ga10 3.66 6.38 16.50; H125 0.98 1.56 18.03; N126 3.58 2.97 18.36; H127 3.33 1.99 18.49; H128 4.55 3.03 18.69; In129 2.39 4.00 19.95; C130 3.63 6.41 18.47; H131 3.91 7.40 18.86; H132 2.60 6.23 18.82; H133 4.33 5.69 18.89; C134 3.93 4.61 21.33; H135 3.83 5.68 21.55; H136 3.83 4.05 22.27; H137 4.92 4.44 20.91; C138 0.33 3.52 20.33; H139 0.23 3.09 21.33; H140 -0.25 4.44 20.27; H141 -0.04 2.81 19.59", "saddle 2": "Ga1 3.68 -0.01 16.19; Ga6 3.67 3.20 16.42; Ga10 3.66 6.32 16.35; H125 0.93 1.68 18.01; N126 3.59 3.52 18.27; H127 4.55 3.43 18.62; H128 3.53 5.09 18.21; In129 2.48 2.04 19.35; C130 3.59 6.28 18.60; H131 3.59 7.33 18.24; H132 2.69 6.24 19.22; H133 4.50 6.21 19.20; C134 1.30 2.64 21.04; H135 0.66 3.47 20.74; H136 0.69 1.82 21.40; H137 1.95 2.98 21.85; C138 3.51 0.18 18.81; H139 3.86 -0.48 19.61; H140 2.80 -0.44 18.24; H141 4.42 0.47 18.26", "the path's end": "Ga1 3.68 -0.02 16.22; Ga6 3.65 3.19 16.49; Ga10 3.67 6.35 16.18; H125 0.92 1.62 18.02; N126 3.52 3.34 18.33; H127 4.46 3.42 18.72; H128 3.50 5.55 18.33; In129 2.49 1.87 19.40; C130 3.64 6.50 18.86; H131 3.66 7.43 18.29; H132 2.79 6.58 19.54; H133 4.58 6.43 19.40; C134 1.30 2.30 21.13; H135 0.65 3.14 20.91; H136 0.69 1.44 21.40; H137 1.94 2.56 21.97; C138 3.51 0.02 18.74; H139 3.89 -0.73 19.43; H140 2.76 -0.51 18.14; H141 4.40 0.42 18.22"}, "notes_on_the_results": {"doubts": ["As relaxed, the surface differs from the surface as it was built and described: it has gained 1 Ga–N bond.", "As the surface before the step was relaxed, Ga1–N126 formed, so it may differ from its description.", "At the path's start In129–C130 parted already. No saddle was located for that, and one may lie higher."]}, "run_times": ["relaxations with the learned potential PET-MAD and D3(BJ) (128 atoms): 127 s on 8 vCPUs (AMD EPYC).", "search for the step's paths with the learned potential PET-MAD and D3(BJ), 2 runs (141 atoms): 2,894 to 7,314 s each on 16 vCPUs (AMD EPYC, Intel Xeon).", "r²SCAN+rVV10 relaxation in our DFT code, with the learned potential PET-MAD choosing the steps, 7 runs (128 to 141 atoms): 121 to 348 s each on 16 vCPUs (AMD EPYC, Intel Xeon).", "r²SCAN+rVV10 single point in our DFT code, with a search for lower electronic states, 13 runs (128 to 141 atoms): 131 to 397 s each on 16 vCPUs (AMD EPYC, Intel Xeon).", "r²SCAN+rVV10 relaxation of a molecule in our DFT code, with the learned potential PET-MAD choosing the steps, 3 runs (5 to 13 atoms): 29 to 33 s each on 8 vCPUs (AMD EPYC).", "r²SCAN+rVV10 single point of a molecule in our DFT code, with a search for lower electronic states, 3 runs (5 to 13 atoms): 26 to 27 s each on 8 vCPUs (AMD EPYC).", "r²SCAN+rVV10 search for saddles and their ends in our DFT code, with the learned potential PET-MAD choosing the steps, 4 runs (141 atoms): 2,128 to 6,680 s each on 16 vCPUs (AMD EPYC).", "search for the lowest product with the learned potential PET-MAD and D3(BJ) (141 atoms): 449 s on 16 vCPUs (AMD EPYC).", "rev-vdW-DF2 single point of a molecule in our DFT code, with a search for lower electronic states, 3 runs (5 to 13 atoms): 19 to 21 s each on 8 vCPUs (AMD EPYC, Intel Xeon).", "RPBE single point of a molecule in our DFT code, with a search for lower electronic states, 3 runs (5 to 13 atoms): 12 to 13 s each on 8 vCPUs (AMD EPYC, Intel Xeon).", "HSE06-D3(BJ) single point of a molecule in our DFT code, with a search for lower electronic states, 3 runs (5 to 13 atoms): 18 to 27 s each on 8 vCPUs (AMD EPYC).", "ωB97M-V single point of a molecule in our DFT code, with a search for lower electronic states, 3 runs (5 to 13 atoms): 50 to 111 s each on 8 vCPUs (AMD EPYC, Intel Xeon).", "rev-vdW-DF2 single point in our DFT code, with a search for lower electronic states, 3 runs (128 to 136 atoms): 114 to 150 s each on 16 vCPUs (AMD EPYC).", "RPBE single point in our DFT code, with a search for lower electronic states, 3 runs (128 to 136 atoms): 81 to 174 s each on 16 vCPUs (AMD EPYC).", "HSE06-D3(BJ) single point in our DFT code, with a search for lower electronic states, 2 runs (128 to 136 atoms): 25 to 28 s each on one H200.", "ωB97M-V single point in our DFT code, with a search for lower electronic states, 2 runs (128 to 136 atoms): 73 to 75 s each on one H200.", "r²SCAN+rVV10 force constants by finite differences in our DFT code, 8 runs (128 to 141 atoms): 371 to 3,365 s each on 16 vCPUs (AMD EPYC).", "r²SCAN+rVV10 force constants by finite differences in our DFT code, 3 runs (5 to 13 atoms): 91 to 249 s each on 8 vCPUs (AMD EPYC, Intel Xeon).", "HSE06-D3(BJ) single point in our DFT code, with a search for lower electronic states (136 atoms): 28 s on one H100.", "ωB97M-V single point in our DFT code, with a search for lower electronic states (136 atoms): 71 s on one H100.", "rev-vdW-DF2 single points on 6 structures in our DFT code, with a search for lower electronic states (141 atoms): 1,032 s on 16 vCPUs (AMD EPYC).", "RPBE single points on 6 structures in our DFT code, with a search for lower electronic states (141 atoms): 989 s on 16 vCPUs (AMD EPYC).", "HSE06-D3(BJ) single points on 6 structures in our DFT code, with a search for lower electronic states (141 atoms): 164 s on one H200.", "ωB97M-V single points on 6 structures in our DFT code, with a search for lower electronic states (141 atoms): 543 s on one H200."]}